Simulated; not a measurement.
{"formula": "ZnB2S4O16", "space_group": "P2_1/c", "property": "Bader charges", "method": {"name": "r²SCAN, with Bader's analysis of the density", "program": "our DFT code", "known_error": "In our tests on over 100 crystals, our DFT code's and VASP's mean charges of an element differed by 0.01 e in the median, and by about 0.3 e at most, in perchlorates, where our DFT code's match a calculation with all the electrons."}, "notes": ["Sites are numbered by element in the order of the structure's list, and are given only where an element's atoms differ by 0.05 e or more.", "A Bader charge is not an oxidation state: in a salt it's usually smaller, and in an alloy it also counts how the atoms share the space.", "Our own script averages the atoms' charges, and gives any maximum of the density on a bond between two like atoms of a non-metal or metalloid to those atoms.", "The remaining notes are on the crystal's structure and ground state.", "The gap in r²SCAN is typically 20 to 30% too narrow, by our tests."], "structure": {"cell": {"a": 7.872, "b": 8.128, "c": 9.633, "beta": 118.6}, "sites": [["Zn", "2a", 0, 0, 0], ["B", "4e", 0.2813, 0.0524, 0.6288], ["S", "4e", 0.0021, 0.6243, 0.1662], ["S", "4e", 0.4453, 0.1482, 0.1674], ["O", "4e", -0.0001, 0.1329, 0.186], ["O", "4e", 0.0622, 0.7285, 0.619], ["O", "4e", 0.1268, 0.021, 0.6724], ["O", "4e", 0.2023, 0.0741, 0.4566], ["O", "4e", 0.2868, 0.0326, 0.088], ["O", "4e", 0.3697, 0.2024, 0.7181], ["O", "4e", 0.4187, 0.5809, 0.1666], ["O", "4e", 0.4525, 0.6917, 0.415]], "relaxed_in": "r²SCAN", "starting_structure": "a calculated one from the Open Quantum Materials Database"}, "values": {"mean_charges_e": {"Zn": 1.55, "B": 2.46, "S": 4.1, "O": -1.43}, "charges_of_unlike_sites_e": {"O1": -1.39, "O2": -1.4, "O3": -1.48, "O4": -1.47, "O5": -1.39, "O6": -1.48, "O7": -1.47, "O8": -1.35}, "mean_basin_volumes_Å3": {"Zn": 8.6, "B": 1.1, "S": 3.5, "O": 15.1}}, "ground_state": {"method": "r²SCAN", "program": "our DFT code", "energy_above_hull_meV_per_atom": 0, "magnetic_order": "none"}, "run_times": {"this_property": ["Our DFT code, r²SCAN single point with Bader charges (46 atoms, 72 k-points): 48 s on 16 vCPUs (AMD EPYC)."]}}